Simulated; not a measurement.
{"formula": "Fr3Ag2F9", "space_group": "P-3m1", "property": "electric field gradients and quadrupole couplings", "method": {"name": "r²SCAN", "program": "dft", "known_error": "In our tests on 74 crystals, none a known magnet or with a U, 83 quadrupole couplings lay typically 10% from the measured ones, but small ones can be far off, and in four salts with nearly degenerate d orbitals Fe's Mössbauer splittings were mostly 1.6 to 3 times too large."}, "notes": ["The gradients are for atoms at rest. Vzz is the tensor's principal value of largest size. A site's number counts its element's sites in the structure's order.", "We haven't compared a gradient at Fr1 and Fr2 with measurement, so the known error doesn't cover it.", "The gradients are those of the magnetic state, whose order, uneven filling of the orbitals or slight distortion can give a site a gradient or an asymmetry that the structure's symmetry forbids. Where it makes a site's atoms differ, the largest is given.", "The values leave out spin–orbit coupling.", "The remaining notes are on the crystal's structure and ground state.", "Nearly all the compounds of Fr from which the hull is built are copies of like elements' compounds, so a missing competing phase is likelier than usual.", "r²SCAN can choose the wrong magnetic order, or give one to a crystal that really has none."], "caution": "The crystal's structure or ground state is in some doubt; see the notes after the results.", "values": {"sites": {"Fr1": {"Vzz_1e21_V_per_m2": -10.3, "asymmetry": 0.0}, "Fr2": {"Vzz_1e21_V_per_m2": 6.2, "asymmetry": 0.0}, "Ag": {"Vzz_1e21_V_per_m2": 0.4, "asymmetry": 0.0, "Vzz_axis": "along c"}, "F1": {"Vzz_1e21_V_per_m2": 19.1, "asymmetry": 0.02}, "F2": {"Vzz_1e21_V_per_m2": 18.7, "asymmetry": 0.01}}}, "structure": {"cell": {"a": 6.365, "c": 8.059}, "sites": [["Fr", "1a", 0, 0, 0], ["Fr", "2d", "1/3", "2/3", 0.3614], ["Ag", "2d", "1/3", "2/3", 0.8578], ["F", "3e", 0.5, 0, 0], ["F", "6i", 0.1845, 0.8155, 0.709]], "relaxed_in": "r²SCAN", "starting_structure": "a guess, made by putting other elements into another crystal's structure, with its cell estimated from like compounds, by learned potentials and a fit to DFT's volumes"}, "ground_state": {"method": "r²SCAN", "program": "dft", "energy_above_hull_meV_per_atom": 25, "magnetic_order": "antiferromagnetic"}, "notes_on_the_results": {"notes": ["By Löwdin's projections, Ag's d orbitals hold 9.07 electrons, and dxy + dx²−y² − (dxz + dyz)/2 − dz² is −0.02, with z along the axis of Vzz. These counts move charge from anions to cations, so they compare only between sites with like neighbours, and to about 0.03 electron. A positive imbalance makes Vzz more positive, but uneven p orbitals, which aren't counted, often outweigh it.", "The remaining notes are on the crystal's structure and ground state.", "Without a U, the gap in r²SCAN of a compound with moments on an open d shell can be several times too narrow."]}, "run_times": {"this_property": ["r²SCAN single point with electric field gradients (14 atoms, 144 k-points, spin-polarised): 1.9 min on 4 vCPUs (Intel Xeon).", "r²SCAN single point (14 atoms, 144 k-points, spin-polarised): 2.7 min on 4 vCPUs (Intel Xeon).", "Together these used 18 vCPU-minutes."]}}